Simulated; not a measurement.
{"formula": "C16H15NO5", "space_group": "P2_1", "property": "electric field gradients and quadrupole couplings", "method": {"name": "r²SCAN+rVV10", "program": "dft", "known_error": "In our tests on 74 crystals, 83 quadrupole couplings of various elements lay typically 10% from the measured ones, and within 25% four times in five, though small ones can be far off."}, "notes": ["The gradients are for atoms at rest. Vzz is the tensor's principal value of largest size. A coupling is the size of eQVzz/h, for the isotope's tabulated quadrupole moment Q (Stone, IAEA, INDC(NDS)-0833, 2021). A site's number counts its element's sites in the structure's order.", "Our tests had no ²H, and no ¹⁴N in a molecule. Where water or a CH₃, NH₃ or NH₄ group turns, a measured coupling is an average, and can be far smaller.", "The remaining notes are on the crystal's structure and ground state.", "In a crystal of molecules, the gap in r²SCAN+rVV10 was typically 35 to 45% narrower than by G₀W₀ in our tests."], "caution": "Some of these results are doubtful; see the notes after them.", "values": {"sites": {"C1": {"Vzz_1e21_V_per_m2": 4.52, "asymmetry": 0.13}, "C2": {"Vzz_1e21_V_per_m2": 1.19, "asymmetry": 0.42}, "C3": {"Vzz_1e21_V_per_m2": 2.06, "asymmetry": 0.19}, "C4": {"Vzz_1e21_V_per_m2": 2.43, "asymmetry": 0.16}, "C5": {"Vzz_1e21_V_per_m2": 1.78, "asymmetry": 0.25}, "C6": {"Vzz_1e21_V_per_m2": -3.41, "asymmetry": 0.15}, "C7": {"Vzz_1e21_V_per_m2": -3.99, "asymmetry": 0.82}, "C8": {"Vzz_1e21_V_per_m2": 2.69, "asymmetry": 0.7}, "C9": {"Vzz_1e21_V_per_m2": 1.74, "asymmetry": 0.48}, "C10": {"Vzz_1e21_V_per_m2": 3.25, "asymmetry": 0.65}, "C11": {"Vzz_1e21_V_per_m2": 2.92, "asymmetry": 0.62}, "C12": {"Vzz_1e21_V_per_m2": 3.77, "asymmetry": 0.52}, "C13": {"Vzz_1e21_V_per_m2": -2.69, "asymmetry": 0.39}, "C14": {"Vzz_1e21_V_per_m2": -3.42, "asymmetry": 0.91}, "C15": {"Vzz_1e21_V_per_m2": 2.19, "asymmetry": 0.22}, "C16": {"Vzz_1e21_V_per_m2": 2.54, "asymmetry": 0.27}, "H1": {"Vzz_1e21_V_per_m2": 2.67, "asymmetry": 0.08, "isotope": "2H", "quadrupole_coupling_size_MHz": 0.185, "highest_NQR_line_MHz": 0.142}, "H2": {"Vzz_1e21_V_per_m2": 2.92, "asymmetry": 0.08, "isotope": "2H", "quadrupole_coupling_size_MHz": 0.202, "highest_NQR_line_MHz": 0.155}, "H3": {"Vzz_1e21_V_per_m2": 2.78, "asymmetry": 0.08, "isotope": "2H", "quadrupole_coupling_size_MHz": 0.192, "highest_NQR_line_MHz": 0.148}, "H4": {"Vzz_1e21_V_per_m2": 2.76, "asymmetry": 0.05, "isotope": "2H", "quadrupole_coupling_size_MHz": 0.19, "highest_NQR_line_MHz": 0.145}, "H5": {"Vzz_1e21_V_per_m2": 3.0, "asymmetry": 0.05, "isotope": "2H", "quadrupole_coupling_size_MHz": 0.207, "highest_NQR_line_MHz": 0.158}, "H6": {"Vzz_1e21_V_per_m2": 2.74, "asymmetry": 0.04, "isotope": "2H", "quadrupole_coupling_size_MHz": 0.189, "highest_NQR_line_MHz": 0.144}, "H7": {"Vzz_1e21_V_per_m2": 2.87, "asymmetry": 0.08, "isotope": "2H", "quadrupole_coupling_size_MHz": 0.198, "highest_NQR_line_MHz": 0.153}, "H8": {"Vzz_1e21_V_per_m2": 2.69, "asymmetry": 0.03, "isotope": "2H", "quadrupole_coupling_size_MHz": 0.186, "highest_NQR_line_MHz": 0.141}, "H9": {"Vzz_1e21_V_per_m2": 2.69, "asymmetry": 0.08, "isotope": "2H", "quadrupole_coupling_size_MHz": 0.186, "highest_NQR_line_MHz": 0.143}, "H10": {"Vzz_1e21_V_per_m2": 2.66, "asymmetry": 0.03, "isotope": "2H", "quadrupole_coupling_size_MHz": 0.184, "highest_NQR_line_MHz": 0.139}, "H11": {"Vzz_1e21_V_per_m2": 2.99, "asymmetry": 0.06, "isotope": "2H", "quadrupole_coupling_size_MHz": 0.206, "highest_NQR_line_MHz": 0.158}, "H12": {"Vzz_1e21_V_per_m2": 2.9, "asymmetry": 0.07, "isotope": "2H", "quadrupole_coupling_size_MHz": 0.2, "highest_NQR_line_MHz": 0.154}, "H13": {"Vzz_1e21_V_per_m2": 2.94, "asymmetry": 0.12, "isotope": "2H", "quadrupole_coupling_size_MHz": 0.203, "highest_NQR_line_MHz": 0.158}, "H14": {"Vzz_1e21_V_per_m2": 2.58, "asymmetry": 0.1, "isotope": "2H", "quadrupole_coupling_size_MHz": 0.179, "highest_NQR_line_MHz": 0.138}, "H15": {"Vzz_1e21_V_per_m2": 2.84, "asymmetry": 0.06, "isotope": "2H", "quadrupole_coupling_size_MHz": 0.196, "highest_NQR_line_MHz": 0.15}, "O1": {"Vzz_1e21_V_per_m2": -13.1, "asymmetry": 0.24, "isotope": "17O", "quadrupole_coupling_size_MHz": 8.11, "highest_NQR_line_MHz": 2.41}, "O2": {"Vzz_1e21_V_per_m2": 17.3, "asymmetry": 0.7, "isotope": "17O", "quadrupole_coupling_size_MHz": 10.7, "highest_NQR_line_MHz": 2.97}, "O3": {"Vzz_1e21_V_per_m2": 15.7, "asymmetry": 0.42, "isotope": "17O", "quadrupole_coupling_size_MHz": 9.74, "highest_NQR_line_MHz": 2.83}, "O4": {"Vzz_1e21_V_per_m2": 13.4, "asymmetry": 0.08, "isotope": "17O", "quadrupole_coupling_size_MHz": 8.28, "highest_NQR_line_MHz": 2.48}, "O5": {"Vzz_1e21_V_per_m2": -14.5, "asymmetry": 0.03, "isotope": "17O", "quadrupole_coupling_size_MHz": 8.99, "highest_NQR_line_MHz": 2.7}, "N": {"Vzz_1e21_V_per_m2": -7.15, "asymmetry": 0.2, "Vzz_axis": "at 88° to its shortest bond (to C)", "isotope": "14N", "quadrupole_coupling_size_MHz": 3.53, "highest_NQR_line_MHz": 2.83}}}, "structure": {"cell": {"a": 5.267, "b": 7.825, "c": 16.503, "beta": 94.09}, "sites": [["C", "2a", 0.0636, 0, 0.1108], ["C", "2a", 0.0981, 0.7029, 0.4848], ["C", "2a", 0.0981, 0.4658, 0.0537], ["C", "2a", 0.187, 0.4527, 0.1348], ["C", "2a", 0.2491, 0.1102, 0.324], ["C", "2a", 0.228, 0.5677, 0.0009], ["C", "2a", 0.2905, 0.8232, 0.523], ["C", "2a", 0.2938, 0.082, 0.7101], ["C", "2a", 0.371, 0.956, 0.3017], ["C", "2a", 0.4015, 0.2404, 0.3024], ["C", "2a", 0.3911, 0.4273, 0.3124], ["C", "2a", 0.3873, 0.0082, 0.632], ["C", "2a", 0.4048, 0.5406, 0.1637], ["C", "2a", 0.4124, 0.5037, 0.7321], ["C", "2a", 0.444, 0.6584, 0.0304], ["C", "2a", 0.4673, 0.1449, 0.889], ["H", "2a", 0.0423, 0.8611, 0.1057], ["H", "2a", 0.0714, 0.8963, 0.9672], ["H", "2a", 0.0898, 0.0361, 0.1744], ["H", "2a", 0.0873, 0.2181, 0.491], ["H", "2a", 0.0698, 0.1239, 0.351], ["H", "2a", 0.0817, 0.7227, 0.4191], ["H", "2a", 0.084, 0.3736, 0.1753], ["H", "2a", 0.1695, 0.573, 0.4958], ["H", "2a", 0.2305, 0.0394, 0.0797], ["H", "2a", 0.2014, 0.4679, 0.3266], ["H", "2a", 0.2991, 0.8278, 0.3071], ["H", "2a", 0.2983, 0.2131, 0.8664], ["H", "2a", 0.2613, 0.4342, 0.7578], ["H", "2a", 0.45, 0.1048, 0.59], ["H", "2a", 0.4599, 0.2398, 1.0109], ["O", "2a", 0.1074, 0.1622, 0.7275], ["O", "2a", 0.16, 0.5867, 0.9206], ["O", "2a", 0.2111, 0.8942, 0.5919], ["O", "2a", 0.39, 0.6769, 0.7319], ["O", "2a", 0.4961, 0.855, 0.4984], ["N", "2a", 0.4941, 0.5256, 0.2453]], "relaxed_in": "r²SCAN+rVV10", "starting_structure": "a measured one from the Crystallography Open Database"}, "ground_state": {"method": "r²SCAN+rVV10", "program": "dft", "energy_above_hull_meV_per_atom": 259, "magnetic_order": "none"}, "notes_on_the_results": {"notes": ["By Löwdin's projections, N's p orbital along the axis of Vzz holds 1.53 electrons, and the two across it 1.18 each on average. These counts move charge from anions to cations, so they compare only between sites with like neighbours, and to about 0.03 electron. In our tests such counts followed large changes of a gradient, but not always those of about 10%.", "Where the asymmetry is near 1, Vzz's sign and axis say little.", "The remaining notes are on the crystal's structure and ground state.", "Its volume ends 9% smaller than in the measured structure from which it began. The calculation leaves out thermal and zero-point expansion."]}, "run_times": {"this_property": ["r²SCAN+rVV10 single point with electric field gradients (74 atoms, 64 k-points): 29 s on 16 vCPUs (AMD EPYC).", "r²SCAN+rVV10 single point (74 atoms, 64 k-points): 45 s on 16 vCPUs (AMD EPYC).", "Together these used 20 vCPU-minutes."]}}